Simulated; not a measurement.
{"formula": "Cs2RbInP2", "space_group": "Ibam", "property": "point defect", "of": {"defect": "In on Rb's site"}, "method": {"name": "r²SCAN+rVV10 supercell at one k-point, searched from several starting structures in PBEsol, corrected for its size, and set against HSE06's band edges", "program": "VASP 6.6.1, with our DFT code for the band edges and the permittivity, and pydefect 0.10.1 for the correction"}, "notes": ["Charges from +2 to −2 were calculated, in a supercell of 48 atoms whose images lie 10.4 Å apart. There, at one mean-value k-point, away from Γ, VASP relaxed 20 defect structures with PBEsol, and then, with r²SCAN+rVV10, the best at each charge that the defect held. A relaxation stops, often at its first step in the second functional, once it is predicted to gain under 4 meV more in the first or 8 meV in the second, and that gain is counted. One that runs out of steps may have up to 50 meV left. The size correction (after Kumagai and Oba) uses a static permittivity of 9.5 to 14.1 by axis.", "The remaining notes are on the crystal's structure and ground state.", "The gap in r²SCAN+rVV10 is typically 20 to 30% too narrow, by our tests."], "caution": "Some of these results are doubtful; see the notes after them.", "values": {"host_band_gap_eV": 1.55, "stable_charges": [2, 1, 0], "transition_levels": [{"charges": "+2/+1", "above_valence_band_eV": 0.36, "below_conduction_band_eV": 1.2}, {"charges": "+1/0", "above_valence_band_eV": 0.44, "below_conduction_band_eV": 1.11}], "formation_energy_with_fermi_level_at_valence_band_top_eV": {"+2": 0.1, "+1": 0.46, "0": 0.9, "-1": 2.56, "-2": 4.96}, "formation_energy_with_fermi_level_in_mid_gap_eV": 0.9, "growth_for_these_energies": {"favours_the_defect": "most", "chemical_potentials_from_elements_at_0_K_eV": {"In": -0.28, "Rb": -0.36}, "in_equilibrium_with": ["solid CsInP (structure by analogy)"]}, "opposite_growth": {"chemical_potentials_from_elements_at_0_K_eV": {"In": -0.65, "Rb": -0.15}, "in_equilibrium_with": ["solid Cs₆InP₃ (structure by analogy)", "solid CsRb₄P₄ from OQMD", "solid Rb₆InP₃ (structure by analogy)"], "adds_to_formation_energy_eV": 0.59}, "unpaired_electrons": {"+2": 0, "+1": 1, "0": 0}, "capture_of_a_carrier": {"charge_before": 1, "captures": "electron", "zero_phonon_line_eV": 1.11, "relaxation_energy_eV": 0.33, "mean_phonon_energy_meV": 22, "huang_rhys_factor": 15.3, "classical_barrier_to_nonradiative_capture_eV": 0.45, "emission_peak_if_radiative_eV": 0.78, "emission_width_at_300_K_eV": 0.32}}, "structure": {"cell": {"a": 7.793, "b": 15.658, "c": 6.931}, "sites": [["Cs", "8j", 0.2345, 0.3218, 0], ["Rb", "4a", 0, 0, 0.25], ["In", "4b", 0.5, 0, 0.25], ["P", "8j", 0.1808, 0.5909, 0]], "relaxed_in": "r²SCAN+rVV10", "starting_structure": "a calculated one from the Alexandria database"}, "ground_state": {"method": "r²SCAN+rVV10", "program": "our DFT code", "energy_above_hull_meV_per_atom": 0, "magnetic_order": "none"}, "notes_on_the_results": {"notes": ["Aligned by the mean electrostatic potential, HSE06's valence-band top lies 0.30 eV below r²SCAN+rVV10's, and its conduction-band bottom 0.11 eV above r²SCAN+rVV10's, whose gap is 1.14 eV with the supercell's settings. Unless it is said below, a deep level stays put while those edges move, so its depth changes by that edge's shift.", "No negative state was found to be stable in the gap (though the crossing (0/−1) lies only 0.10 eV inside the conduction band).", "At a charge of +2, it has 4 P at 2.62 to 2.89 Å, 2 In at 3.44 to 3.74 Å, 2 Rb at 3.63 Å and 4 Cs at 3.76 to 4.03 Å, where Rb had 4 P at 3.35 Å, 2 Rb at 3.47 Å, 4 Cs at 3.88 Å and 2 In at 3.90 Å, and 2 P atoms have moved 0.9 Å towards the defect's site. At a charge of +1, with one unpaired electron and 89% of the atoms' spin on one In and four P, it has 2 P at 2.69 Å, 1 In at 3.37 Å, 2 Rb at 3.56 Å and 4 Cs at 3.73 to 4.01 Å, where Rb had 4 P at 3.35 Å, 2 Rb at 3.47 Å, 4 Cs at 3.88 Å and 2 In at 3.90 Å (of which 1 In is now 4.56 Å away and 2 P are now 3.85 to 3.93 Å away), and lies 0.6 Å off the site. At a charge of 0, it has 2 P at 2.80 to 2.83 Å, 1 In at 3.40 Å, 2 Rb at 3.48 Å and 4 Cs at 3.67 to 3.95 Å, where Rb had 4 P at 3.35 Å, 2 Rb at 3.47 Å, 4 Cs at 3.88 Å and 2 In at 3.90 Å (of which 1 In is now 4.50 Å away and 2 P are now 3.90 to 3.98 Å away), and lies 0.6 Å off the site.", "At a charge of +1 the defect can capture an electron from the conduction-band bottom, which frees 1.11 eV. The atoms then move, by 3.5 amu^½ Å in mass-weighted distance, and give 0.33 eV to phonons, so the emission peaks at 0.78 eV. Of that relaxation, 0.12 eV is the correction for the cell's size, mostly for the ions' polarisation beyond it. The motion and its forces are only those within the cell. By the forces that set off that motion, the phonons' mean energy is 22 meV, and so the Huang–Rhys factor is 15. That makes the band 0.20 eV wide at half its height in the cold, and 0.32 eV at 300 K. The two states' parabolas cross 0.45 eV up, which is the classical barrier to capture without light. Any error in HSE06's gap passes into these energies. Stiff modes rule the phonons' mean energy, so the Huang–Rhys factor is a lower bound. In our tests in GaN, this method's emission peaks were 0.15 to 0.9 eV too low.", "The charge +1 is stable by only 0.04 eV, which is within this method's error, so it may not be stable at all. Only the nearest neighbours are listed, so longer bonds may be left out."], "on_the_method": {"known_error": "This sort of defect wasn't checked systematically, but donors' levels deeper than 0.1 eV were 0.4 eV from measured ones on average, and anion vacancies' 0.6 eV; formation energies were 0.5 eV off for Schottky and Frenkel pairs, nearly all in halides, and a like calculation of neutral oxygen vacancies was 0.8 eV off."}}, "run_times": {"this_property": ["Our DFT code, r²SCAN single point, 2 runs (12 atoms): 11 s (24 k-points) and 16 s (96 k-points) on 4 vCPUs (Intel Xeon).", "Our DFT code, r²SCAN single point with band energies, 3 runs (12 atoms): from 14 s (48 k-points, bands at 4 k-points) to 22 s (24 k-points, bands at 30 k-points) on 4 vCPUs (Intel Xeon), summing to 52 s.", "Our DFT code, HSE06 single point with band energies (12 atoms, 32 k-points, bands at 2 k-points): 1.7 min on 16 vCPUs (AMD EPYC).", "Our DFT code, r²SCAN DFPT Γ-point phonons, permittivity and Born charges with their ground state (12 atoms, 48 k-points, further k-points of its own for the field's response): 43 s on 16 vCPUs (AMD EPYC).", "pydefect, finite-size charge corrections, 20 runs: 2 to 4 s each on 4 vCPUs, summing to 60 s.", "Its runs, timed or not, include those on the perfect crystal, and any on an element, but not those behind its hull of competing phases."]}}